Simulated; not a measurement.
{"formula": "Ta3NbV4O20", "space_group": "Pm", "property": "effective masses", "method": {"name": "r²SCAN without spin–orbit coupling or phonons, as the bare bands' conductivity masses, averaged over each edge's carriers at 300 K", "program": "The DFT code and BoltzTraP2 26.3.1", "known_error": "In our tests against HSE06 with spin–orbit coupling, r²SCAN's mean masses were 8% off for the electrons of 12 semiconductors and 13% off for the holes of nine, which were mostly too light."}, "notes": ["A carrier's mass is the harmonic mean over directions.", "The distance to the next band is the least at one k-point, among the states within 0.1 eV of the edge.", "Coordinates of k are in the reciprocal axes of the conventional cell.", "The remaining notes are on the crystal's structure and ground state.", "In our tests on thirteen oxides of pentavalent V, the gap in r²SCAN was from 13% narrower than the measured one to 30% wider, and more often wider."], "structure": {"cell": {"a": 6.975, "b": 5.552, "c": 11.898, "beta": 90.06}, "sites": [["Ta", "1a", 0, 0, 0], ["Ta", "1a", 0.1834, 0, 0.5006], ["Ta", "1b", 0.498, 0.5, 0.6179], ["Nb", "1b", 0.6863, 0.5, 0.1178], ["V", "1a", 0.3704, 0, 0.2138], ["V", "1a", 0.8108, 0, 0.7136], ["V", "1b", 0.3107, 0.5, 0.9049], ["V", "1b", 0.8698, 0.5, 0.4054], ["O", "1a", 0.0179, 0, 0.6369], ["O", "1a", 0.1627, 0, 0.1357], ["O", "1a", 0.3119, 0, 0.3552], ["O", "1a", 0.8668, 0, 0.8549], ["O", "1b", 0.3692, 0.5, 0.7643], ["O", "1b", 0.5161, 0.5, 0.9826], ["O", "1b", 0.6619, 0.5, 0.4818], ["O", "1b", 0.8139, 0.5, 0.264], ["O", "2c", 0.1815, 0.2503, 0.9351], ["O", "2c", 0.3401, 0.2501, 0.5598], ["O", "2c", 0.4982, 0.2486, 0.1834], ["O", "2c", 0.6828, 0.2496, 0.6825], ["O", "2c", 0.84, 0.2501, 0.0591], ["O", "2c", 0.9975, 0.2505, 0.4365]], "relaxed_in": "r²SCAN", "starting_structure": "a calculated one from the Materials Project"}, "values": {"electron_mass_mₑ": 0.79, "electron_masses_by_direction_mₑ": {"at 2° from the normal to the bc plane": 0.65, "at 2° from c": 0.74, "along b": 1.1}, "electron_density_of_states_mass_mₑ": 0.8, "effective_density_of_conduction_states_at_300_K_per_cm3": 1.8e+19, "conduction_bottom_at": "Γ", "distance_to_the_next_conduction_band_eV": 0.05, "hole_mass_mₑ": 2.8, "hole_masses_by_direction_mₑ": {"along b": 1.2, "at 2° from the normal to the bc plane": 5.3, "at 2° from c": 25}, "hole_density_of_states_mass_mₑ": 4.8, "effective_density_of_valence_states_at_300_K_per_cm3": 2.6e+20, "valence_top_at": "zone-boundary point k = (0.5, 0, −0.5)", "distance_to_the_next_valence_band_eV": 0.01}, "ground_state": {"method": "r²SCAN", "program": "dft", "energy_above_hull_meV_per_atom": 0, "magnetic_order": "none"}, "run_times": {"this_property": ["r²SCAN single point with band energies, 5 runs (28 atoms, 24 k-points): from 18 s (bands at 39 k-points) to 70 s (bands at 320 k-points) on 16 vCPUs (AMD EPYC), summing to 4.2 min.", "BoltzTraP2, band interpolation and Boltzmann transport (28 atoms, 12 bands, 468 irreducible k-points): 7 s on 4 vCPUs (AMD EPYC).", "Together these used 67 vCPU-minutes."]}}